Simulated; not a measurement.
{"formula": "LaPO4", "space_group": "P6_222", "property": "piezoelectric response", "method": {"name": "r²SCAN, from the Berry phases and stresses of strained cells, the Born charges and the vibrations at Γ, at 0 K", "program": "dft", "known_error": "In our tests of r²SCAN on three crystals like wurtzite, d₃₃ was 2 to 20% from the measured one, and a soft crystal's coefficients, or those whose electrons' and atoms' parts largely cancel, can be much further off."}, "notes": ["The coefficients are the independent ones of one domain, in Voigt's notation, with x along a and y in the plane of a and b. e is for a held strain, and d for a free crystal.", "The remaining notes are on the crystal's structure and ground state.", "A real form can lie above another if it is made at high pressure or temperature. DFT can also misrank two forms, as r²SCAN puts rutile above anatase, and hcp Co above bcc.", "The gap in r²SCAN is typically 20 to 30% too narrow, by our tests."], "caution": "Some of these results are doubtful; see the notes after them.", "structure": {"cell": {"a": 7.239, "c": 6.464}, "sites": [["La", "3c", 0.5, 0, 0], ["P", "3d", 0.5, 0, 0.5], ["O", "12k", 0.136, 0.4477, 0.3121]], "relaxed_in": "r²SCAN", "starting_structure": "a calculated one from the Materials Project"}, "values": {"largest_longitudinal_e_C_per_m2": 0.0, "largest_longitudinal_d_pC_per_N": 0.0, "largest_shear_d_pC_per_N": 0.3, "size_of_hydrostatic_d_pC_per_N": 0.0, "largest_longitudinal_g_mV_m_per_N": 0.0, "largest_thickness_coupling_k2_percent": 0.0, "largest_shear_thickness_coupling_k2_percent": 0.0, "largest_clamped_film_e31f_C_per_m2": 0.01, "largest_harvesting_figure_GPa": 0.0, "e_C_per_m2": {"e14": -0.01}, "d_pC_per_N": {"d14": -0.3}, "elastic_constants_GPa": {"C11": 156, "C12": 58.9, "C13": 59.6, "C33": 225, "C44": 35.4}}, "ground_state": {"method": "r²SCAN", "program": "dft", "energy_above_hull_meV_per_atom": 36, "magnetic_order": "none"}, "notes_on_the_results": {"notes": ["Its symmetry allows a shear response alone, and no longitudinal one. Of e₁₄, +0.03 comes from the electrons with the atoms held, and −0.04 from the atoms' shifts.", "A plate's most nearly longitudinal thickness vibration has a coupling k² of under 0.1%, however the plate is cut. A shear thickness vibration's k² is under 0.1% in any cut.", "In a film that its substrate holds in the plane, the transverse coefficient e₃₁,f, which is the charge on its faces for a stretch in the plane, is up to 0.01 C/m² in size, with the film's normal along any direction normal to c. The harvesting figure e₃₁,f²/ε is under 0.1 GPa.", "The largest shear coefficient of any cut is 0.3 pC/N in size, with the field along any direction normal to c, and the shear in the plane normal to the field. The crystal isn't polar, so an equal pressure on all sides gives no polarisation.", "No total e here reaches 0.1 C/m², and two programs' values can differ by 0.02 C/m², so e and the figures that follow from it are rough.", "The remaining notes are on the crystal's structure and ground state.", "The crystal lies 36 meV per atom above another structure of this formula, a measured one (COD 9001647) in space group P2_1/c."]}, "run_times": {"this_property": ["r²SCAN DFPT Γ-point phonons, permittivity and Born charges with their ground state (18 atoms, 4×4×4 k-mesh, further k-points of its own for the field's response): 51 s on 16 vCPUs (AMD EPYC).", "r²SCAN single point with Berry-phase polarisation, 5 runs (18 atoms, 4×4×4 k-mesh): 24 to 47 s each on 4 vCPUs (AMD EPYC), summing to 2.9 min.", "Together these used 25 vCPU-minutes."]}}